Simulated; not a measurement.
{"formula": "Y8GeSb4Se3", "space_group": "R-3m", "property": "Bader charges", "method": {"name": "r²SCAN+rVV10, with Bader's analysis of the density", "program": "our DFT code", "known_error": "In our tests on over 100 crystals, our DFT code's and VASP's mean charges of an element differed by 0.01 e in the median, and by about 0.3 e at most, in perchlorates, where our DFT code's match a calculation with all the electrons."}, "notes": ["A Bader charge is not an oxidation state: in a salt it's usually smaller, and in an alloy it also counts how the atoms share the space.", "Our own script averages the atoms' charges, and gives any maximum of the density on a bond between two like atoms of a non-metal or metalloid to those atoms.", "Electrons between the atoms, as in an electride, count as an atom's unless the density has a maximum there.", "The values leave out spin–orbit coupling."], "values": {"mean_charges_e": {"Y": 1.74, "Ge": -2.12, "Sb": -1.79, "Se": -1.54}, "mean_basin_volumes_Å3": {"Y": 16.5, "Ge": 35.9, "Sb": 40.3, "Se": 33.5}}, "structure": {"cell": {"a": 8.467, "c": 20.755}, "sites": [["Y", "6c", 0, 0, 0.2521], ["Y", "18h", 0.163, 0.837, 0.079], ["Ge", "3a", 0, 0, 0], ["Sb", "3b", 0, 0, 0.5], ["Sb", "9d", 0.5, 0, 0.5], ["Se", "9e", 0.5, 0, 0]], "relaxed_in": "r²SCAN+rVV10", "starting_structure": "a calculated one from the Alexandria database"}, "ground_state": {"method": "r²SCAN+rVV10", "program": "our DFT code", "energy_above_hull_meV_per_atom": 23, "magnetic_order": "none"}, "run_times": {"this_property": ["Our DFT code, r²SCAN+rVV10 single point with Bader charges (16 atoms, 8×8×8 k-mesh): 36 s on 16 vCPUs (AMD EPYC)."]}}